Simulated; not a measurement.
{"material": "amorphous Zr₄₈Ta₂₅Si₁₆Y₁₁ oxide", "nominal_atomic_percent": {"O": 67.43, "Si": 5.21, "Ta": 8.14, "Y": 3.58, "Zr": 15.64}, "how_its_cells_were_made": "The learned potential PET-MAD-S 1.6 cooled 6 melts of about 101 atoms (starting temperature 3800 to 4500 K) at 83 to 99 K/ps, with its pressure corrected to DFT's, to 45% of their starting temperature, and then to 300 K in a few ps. VASP, in r²SCAN+rVV10 without spin, then relaxed each glass's atoms and volume at 0 K. Springs kept the hot anions from pairing. So fast a quench leaves more disorder than a real glass has, and the composition may really crystallise or unmix.", "cell": "Number 5 of 6. One cell's values scatter about the glass's.", "atoms_in_the_cell": {"O": 68, "Si": 5, "Ta": 8, "Y": 4, "Zr": 16}, "structure": {"method": "A learned potential's quench, last relaxed in r²SCAN+rVV10 by our DFT code.", "cubic_cell_side_angstrom": 10.838, "positions_angstrom": {"O": [[9.13, 2.66, 2.65], [4.46, 6.73, 2.25], [1.86, 8.44, 9.33], [5.16, 2.56, 8.51], [1.75, 1.83, 2.09], [10.56, 7.47, 6.71], [5.31, 10.33, 4.02], [6.38, 0.95, 6.59], [9.1, 6.31, 9.09], [7.49, 7.57, 4.27], [7.42, 4.61, 3.86], [9.78, 6.45, 4.55], [10.2, 4.38, 5.91], [2.24, 5.92, 2.77], [6.58, 9.78, 8.25], [10.08, 8.86, 9.8], [7.52, 2.65, 8.86], [7.5, 2.39, 0.57], [2.39, 3.7, 5.77], [3.37, 3.63, 2.9], [6.59, 8.96, 2.54], [4.65, 9.84, 6.49], [2.46, 2.59, 9.22], [4.46, 8.84, 9.56], [7.93, 0.26, 2.02], [10.33, 5.19, 2.08], [0.41, 5.97, 10.31], [0.62, 0.08, 8.46], [4.61, 1.53, 0.66], [3.15, 6.7, 5.63], [8.01, 7.42, 6.87], [7.12, 9.51, 5.55], [10.27, 2.98, 8.18], [2.13, 10.54, 10.78], [7.69, 6.54, 1.58], [8.43, 2.62, 6.27], [0.16, 1.86, 5.88], [5.12, 3.17, 5.94], [6.48, 10.11, 0.06], [6.87, 7.75, 9.87], [3.03, 9.27, 3.62], [10.68, 10.12, 1.38], [3.83, 1.46, 4.09], [7.04, 4.97, 10.09], [2.22, 9.44, 6.21], [9.13, 0.38, 10.09], [3.66, 4.66, 7.81], [6.42, 1.93, 2.91], [1.75, 4.34, 0.89], [9.68, 9.0, 3.6], [4.13, 4.26, 10.67], [4.96, 5.22, 4.34], [1.63, 6.31, 7.89], [1.41, 0.19, 4.32], [9.64, 3.86, 0.16], [2.74, 1.08, 6.31], [0.32, 1.76, 10.81], [5.09, 7.81, 4.43], [4.14, 9.57, 1.26], [1.7, 8.26, 1.57], [2.86, 6.59, 0.22], [1.26, 7.66, 4.13], [9.87, 9.78, 6.06], [0.45, 3.56, 3.66], [10.12, 7.4, 1.14], [6.66, 4.74, 7.17], [5.56, 4.41, 1.9], [5.23, 6.96, 7.53]], "Si": [[6.31, 8.9, 4.18], [6.1, 9.14, 9.68], [7.85, 1.86, 2.09], [10.0, 2.93, 6.6], [6.23, 10.21, 6.75]], "Ta": [[3.54, 10.57, 4.98], [9.1, 8.09, 5.46], [6.71, 2.75, 7.15], [0.89, 6.41, 1.29], [0.02, 10.51, 10.26], [2.98, 8.69, 0.1], [3.22, 7.36, 3.8], [3.71, 5.01, 1.58]], "Y": [[8.61, 9.01, 1.55], [2.27, 4.89, 9.5], [3.31, 8.14, 7.59], [0.99, 5.94, 5.74]], "Zr": [[5.96, 3.3, 10.39], [7.14, 6.43, 8.34], [0.72, 9.44, 3.12], [2.63, 1.63, 0.27], [9.28, 2.32, 9.8], [9.39, 4.61, 3.95], [0.19, 3.13, 1.64], [6.41, 6.26, 3.07], [0.68, 10.76, 6.5], [1.86, 2.34, 4.36], [4.78, 5.38, 6.35], [5.68, 10.8, 1.81], [8.9, 5.73, 0.22], [0.01, 7.35, 8.7], [5.14, 3.23, 3.77], [3.38, 2.67, 7.41]]}}, "density": {"method": "The volume that VASP's r²SCAN+rVV10 gave after the learned potential's quench.", "known_error": "It was 4% from the measured density (root mean square) in 45 oxide glasses and dense films.", "g_per_cm3": 5.86}, "thermal_conductivity": {"method": "Calculated by the harmonic theory of Allen and Feldman, in r²SCAN+rVV10 without spin, by our plane-wave PAW DFT code. That relaxed the cell's atoms again at its volume, to 0.003 eV/Å, and found its force constants by perturbation theory, at 500 eV and Γ. They were interpolated to 4×4×4 wavevectors, with the long-ranged forces of the Born charges. A mode's diffusivity sums its couplings to the others by the heat flux, and we gave that sum's delta function a Gaussian's standard deviation of 1.2 meV, which is four spacings of the lower half of the modes. The modes have Bose–Einstein statistics, and the structure is frozen at every temperature. Anharmonicity, the long free paths of sound waves, any electrons' heat and a film's interfaces are left out.", "known_error": "It usually reads low, and it failed its check on films. For about 55 bulk oxide glasses at room temperature, it gave a median 0.8 of the measured value, and 0.65 to 1.1 for eight in ten. About a quarter of those were measured as diffusivities, which we multiplied by our own heat capacities. For 19 oxide and nitride films the median was 0.8 too, but that range was 0.5 to 1.6, and it predicted the changes between one laboratory's films no better than assuming none. In–Zn and In–Ga–Zn oxides read 0.45 to 0.75, and no oxide of Hf or Zr could be checked. Other temperatures are nearly unchecked, and the cold values can be much lower still, as Si₃N₄'s was at 100 K.", "at_300_k_w_per_m_k": 0.871, "along_x_y_and_z_at_300_k_w_per_m_k": [0.888, 0.834, 0.892], "by_temperature_w_per_m_k": {"100 K": 0.418, "150 K": 0.591, "200 K": 0.716, "250 K": 0.806, "300 K": 0.871, "400 K": 0.953, "500 K": 0.999, "600 K": 1.03}}, "dielectric_response": {"method": "Perturbation theory in r²SCAN+rVV10 by our DFT code, on a shifted 2×2×2 mesh, with the ions' part from the harmonic modes at Γ. One soft mode can dominate that part in a cell.", "known_error": "These weren't themselves checked against measurements. In 356 oxide cells both constants were a median 2% above those of a method in VASP, whose static constant erred by about 25% against measured oxides. That one was 1.6 to 1.8 times too high for five of nine films with much La or Zr, and only 0.4 to 0.6 of the four highest measured constants, those of Nb₂O₅, SrTa₂O₆, LaLuO₃ and a bismuth borate.", "electronic_dielectric_constant": 4.29, "static_dielectric_constant": 19.2, "mean_born_charges_e": {"O": -2.43, "Si": 3.78, "Ta": 5.99, "Y": 3.96, "Zr": 5.16}}, "run_times": ["r²SCAN+rVV10 relaxation, perturbation theory with a field and Allen–Feldman sums in our DFT code (101 atoms): 552 s on 16 vCPUs (AMD EPYC)."]}